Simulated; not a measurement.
{"formula": "Sc3NiSi3", "space_group": "C2/m", "property": "vacancy", "of": {"defect": "Ni vacancy", "charge": 0}, "method": {"name": "r²SCAN supercell, relaxed in a fixed cell", "program": "dft", "known_error": "In 25 pure metals the vacancy's energy was 0.3 eV from the measured one on average and up to 1.1 eV off; no alloy or metallic compound was checked, and of magnetic compounds only two oxides, whose O vacancies were 0.3 and 0.9 eV too high."}, "notes": ["It is in a supercell of 70 atoms that repeats every 9.8 Å.", "In the compound the chemical potential of Ni is at most its element's, and wherever it is lower, the vacancy costs less by as much."], "structure": {"cell": {"a": 9.789, "b": 3.975, "c": 12.787, "beta": 110.3}, "sites": [["Sc", "4i", 0.0263, 0, 0.3795], ["Sc", "4i", 0.1002, 0, 0.9209], ["Sc", "4i", 0.2431, 0, 0.2266], ["Ni", "4i", 0.2555, 0, 0.5954], ["Si", "4i", 0.3664, 0, 0.4546], ["Si", "4i", 0.382, 0, 0.924], ["Si", "4i", 0.4596, 0, 0.7627]], "relaxed_in": "r²SCAN", "starting_structure": "a calculated one from the Materials Project"}, "values": {"formation_energy_with_its_atom_put_in_its_element_eV": 2.15, "the_same_with_no_atom_moved_eV": 2.23, "element_as": "ferromagnetic fcc Ni (space group Fm-3m)", "change_of_net_moment_muB": 0.0}, "ground_state": {"method": "r²SCAN", "program": "dft", "energy_above_hull_meV_per_atom": 0, "magnetic_order": "none"}, "notes_on_the_results": {"notes": ["Relaxing moves the nearest atoms: 4 Si by between 0.04 Å inwards and 0.07 Å outwards.", "A learned potential (PET-OMat) gave DFT its first guess, and found no other low minimum by pushing the atoms around this vacancy."]}, "run_times": {"this_property": ["The learned potential PET-OMat, relaxations of a supercell with a vacancy (69 atoms, 1 defect position): 39 s on 16 vCPUs (AMD EPYC).", "r²SCAN relaxation in a fixed cell, 2 runs (18 k-points): 47 s (70 atoms, 4 steps) and 58 s (69 atoms, 5 steps) on 16 vCPUs (AMD EPYC).", "r²SCAN single point, 5 runs: from 37 s (69 atoms, 18 k-points) to 3.6 min (69 atoms, 160 k-points) on 16 vCPUs (AMD EPYC), summing to 8.0 min.", "r²SCAN single point (14 atoms, 90 k-points): 19 s on 4 vCPUs (AMD EPYC).", "Together these used 2.8 vCPU-hours.", "Its runs, timed or not, include those on the perfect crystal, but not any shared ones behind its element's energy."]}}